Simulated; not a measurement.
{"formula": "Pd3In", "space_group": "I4/mmm", "property": "surface energy and work function", "of": {"face": "(0 0 1)", "terminations": ["2 Pd, with PdIn at 1.93 Å beneath it as cut", "PdIn, with 2 Pd at 1.91 Å beneath it as cut"]}, "method": {"name": "r²SCAN on a slab", "program": "dft", "known_error": "In our r²SCAN tests, work functions were 0.2 eV too low on average and up to 0.7 (37 faces of 16 crystals), and five elements' mean surface energies within 21% of measurement; compounds' are untested."}, "notes": ["The surface stress is rough: in our test on one face of a metal, it went from 0.8 to 1.9 N/m with the mesh and the thickness.", "The cut breaks 24.0 Pd–In (2.80 Å) and 24.0 Pd–Pd (2.81 Å) bonds per nm², for the two new faces together.", "The slab's two sides differ, so its energy and stress are their means, and any pair of numbers is in the order of the terminations.", "The slab is bare and stoichiometric. A learned potential (PET-OMat) chose its cut and starting positions, from which r²SCAN relaxed it, with its middle held. A reconstruction may have been missed, and no other thickness was tried."], "structure": {"cell": {"a": 4.08, "c": 15.349}, "sites": [["Pd", "4c", 0, 0.5, 0], ["Pd", "4d", 0, 0.5, 0.25], ["Pd", "4e", 0, 0, 0.1261], ["In", "4e", 0, 0, 0.375]], "relaxed_in": "r²SCAN", "starting_structure": "a calculated one from the Materials Project", "slab": {"atoms": 16, "thickness_A": 15.3, "surface_cell": {"a": 4.08, "b": 4.08, "gamma": 90.0}}}, "values": {"mean_surface_energy_J_per_m2": 1.64, "work_function_eV": [4.88, 4.39], "mean_tensile_surface_stress_averaged_over_directions_N_per_m": 2.2, "outer_atoms_move_out_from_slab_middle_A": [{"Pd": -0.06}, {"Pd": 0.0, "In": -0.02}]}, "ground_state": {"method": "r²SCAN", "program": "dft", "energy_above_hull_meV_per_atom": 0, "magnetic_order": "none"}, "notes_on_the_results": {"notes": ["Another cut of this face gives 1.59 J/m², as the mean of its two sides."]}, "run_times": {"this_property": ["The learned potential PET-OMat, screening and relaxations of candidate slabs, 3 runs (at most 112 atoms): from 33 s (1 face) to 1.9 min (14 faces) on 16 vCPUs, summing to 3.1 min.", "r²SCAN relaxation in a fixed cell, 5 runs (cell with vacuum, 4 steps): from 34 s (16 atoms, 81 k-points) to 8.1 min (40 atoms, 28 k-points) on 16 vCPUs, summing to 18 min.", "r²SCAN single point, 5 runs: from 44 s (8 atoms, 1,740 k-points) to 3.5 min (48 atoms, 49 k-points, cell with vacuum) on 16 vCPUs (AMD EPYC), summing to 8.7 min.", "r²SCAN single point, 4 runs: from 82 s (16 atoms, 196 k-points, cell with vacuum) to 3.0 min (8 atoms, 1,666 k-points) on 4 vCPUs (Intel Xeon), summing to 8.6 min.", "Together these used 8.5 vCPU-hours.", "These runs were for 5 cuts of its faces together."]}}